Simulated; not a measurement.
{"formula": "In3GaAs4", "space_group": "P-43m", "property": "point defect", "of": {"defect": "Co on Ga's site"}, "method": {"name": "HSE06 supercell at one k-point, with the atoms held where r²SCAN+rVV10 left them after a search in PBEsol, and corrected for its size", "program": "VASP 6.6.1, with our DFT code for the band gap and the permittivities, and pydefect 0.10.1 for the correction", "known_error": "Twelve levels of V to Ni in five semiconductors, none an oxide or halide, lay 0.2 eV too near the valence band on average and up to 0.75."}, "notes": ["Charges from +4 to −4 were calculated, in a supercell of 48 atoms whose images lie 10.3 Å apart. There, at one mean-value k-point, away from Γ, VASP relaxed 41 defect structures with PBEsol, and then, with r²SCAN+rVV10, the best at each charge that the defect held. A relaxation stops, often at its first step in the second functional, once it is predicted to gain under 4 meV more in the first or 8 meV in the second, and that gain is counted. One that runs out of steps may have up to 50 meV left. The size correction (after Kumagai and Oba) uses a static permittivity of 14.5, from our DFT code's perturbation theory with r²SCAN. That functional gives this crystal a direct gap of only 0.28 eV, so the permittivity is a rough one, from a coarse k-mesh that avoids the points of high symmetry.", "Where Co has a partly filled d or f shell, its levels are less sure, since its structures and spins are r²SCAN's, and a hybrid too can misplace such a shell.", "An electron that might trap itself beside it wasn't sought. Only the nearest neighbours are listed, so longer bonds may be left out."], "caution": "Some of these results are doubtful; see the notes after them.", "values": {"host_band_gap_eV": 0.58, "stable_charges": [0, -1], "further_charges_may_be_stable": true, "transition_levels": [{"charges": "0/-1", "above_valence_band_eV": null, "below_conduction_band_eV": null}]}, "structure": {"cell": {"a": 5.973}, "sites": [["In", "3c", 0, 0.5, 0.5], ["Ga", "1a", 0, 0, 0], ["As", "4e", 0.2395, 0.2395, 0.2395]], "relaxed_in": "r²SCAN+rVV10", "starting_structure": "an ordered model of a disordered alloy, made by putting other elements into a structure from the Materials Project or the Crystallography Open Database and relaxing it with the learned potential PET-OMat"}, "ground_state": {"method": "r²SCAN+rVV10", "program": "our DFT code", "energy_above_hull_meV_per_atom": 15, "magnetic_order": "none"}, "notes_on_the_results": {"notes": ["VASP then ran HSE06 on three of the defect's structures and on the perfect cell, with the atoms held. Those are the states that were stable in r²SCAN or might become so, and the hybrid hasn't tested any other charge. The valence-band top is the perfect cell's highest level, moved by r²SCAN's step from its k-point to the true top, and the gap of 0.6 eV is HSE06's by our DFT code.", "As the Fermi level rises through the gap, the defect's charge goes from 0 to −1. (0/−1) isn't settled: at a charge of 0, a further hole may well be held like the one before it, but this method can't show by how much. It isn't known whether the defect can turn positive.", "Counting from the valence-band top, the study from r²SCAN+rVV10's energies, in the same gap, has (0/−1) not settled.", "At a charge of −1, with three unpaired electrons and 92% of the atoms' spin on one Co, it has 4 As at 2.41 Å, where Ga had 4 As at 2.48 Å.", "These further numbers aren't settled. By HSE06's own states, at +1, 0 and −1, (0/−1) lies 0.21 eV inside the valence band.", "The remaining notes are on the crystal's structure and ground state.", "In r²SCAN+rVV10, a gap as narrow as this crystal's is often half the real one, or less."]}, "run_times": {"this_property": ["Our DFT code, r²SCAN single point, 2 runs (8 atoms): 9 s (54 k-points) and 15 s (256 k-points) on 4 vCPUs (Intel Xeon).", "Our DFT code, r²SCAN single point with band energies, 4 runs (8 atoms): from 9 s (5×5×5 k-mesh, bands at 4 k-points) to 16 s (108 k-points, bands at 51 k-points) on 4 vCPUs, summing to 47 s.", "Our DFT code, HSE06 single point with band energies, 2 runs (8 atoms, 5×5×5 k-mesh): 37 s (bands at 1 k-point) and 44 s (bands at 3 k-points) on 16 vCPUs (AMD EPYC).", "Our DFT code, r²SCAN DFPT permittivity and Born charges with their ground state (8 atoms, 54 k-points): 3.3 min on 4 vCPUs (Intel Xeon).", "Our DFT code, r²SCAN DFPT Γ-point phonons with their ground state (8 atoms, 54 k-points): 17 min on 4 vCPUs (Intel Xeon).", "pydefect, finite-size charge corrections, 55 runs: 2 to 3 s each on 4 vCPUs (Intel Xeon), summing to 2.0 min.", "Its runs, timed or not, include those on the perfect crystal, and the semilocal search for the defect's structures."]}}